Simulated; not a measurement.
{"formula": "BaLaAgTe2Se", "space_group": "Cmcm", "property": "lattice thermal conductivity", "of": {"temperature_K": 300}, "method": {"name": "the phonons' Boltzmann equation with three-phonon, four-phonon and isotope scattering, and wave-like tunnelling between branches, on forces from r²SCAN+rVV10", "program": "The DFT code, phono3py 4.13 and FourPhonon 1.3, with our own scripts for the force constants", "known_error": "In our test of r²SCAN near 300 K on 44 crystals that are bonded in three dimensions, it lay typically 13% above single crystals' measured values and 50% above polycrystals', and one in ten was off by a factor of 2."}, "notes": ["The crystal is taken as perfectly ordered, and any mixing of its elements on one kind of site, as in a solid solution, would usually lower the conductivity, and greatly if their masses differ widely.", "The conductivity is a mean over directions, for the perfect lattice as it is at 0 K, whether or not that survives to this temperature.", "The force constants were fitted to the forces in 118 randomly displaced supercells, with Born charges found by perturbation theory with r²SCAN.", "The strongest bonds set the cubic forces' share, which says little of a loosely held atom.", "The carriers' medians are weighted by the heat that each mode carries, and that of the free path needn't be the product of the other two. These medians follow whichever modes still carry the heat, so more scattering can raise them.", "Branches are counted from the lowest at each wavevector.", "The phonons' mesh has 750 wavevectors, and a listed mode's share of the heat is that of all its equivalent wavevectors together. The modes nearest Γ also stand for the longer waves that the mesh misses, so their shares, and those of the lowest frequencies, depend on the mesh.", "Tunnelling between branches is in the conductivity, and is left out of the shares of the heat and of the medians.", "Wavevectors q are in the reciprocal axes of the conventional cell.", "The values leave out spin–orbit coupling.", "The remaining notes are on the crystal's structure and ground state.", "r²SCAN+rVV10 puts Cu's and Ag's filled d levels too high, so such a compound's gap is typically 0.6 to 1.1 eV too narrow, and can close.", "With spin–orbit coupling a gap in r²SCAN+rVV10 is usually too narrow, so it needn't be nearer the real one than the gap without."], "values": {"conductivity_W_per_m_K": 1.7, "conductivity_by_axis_W_per_m_K": {"a": 2.2, "b": 1.4, "c": 1.6}, "isotopically_pure_conductivity_W_per_m_K": 1.7, "conductivity_in_100_nm_grains_W_per_m_K": 1.2, "conductivity_by_axis_within_one_100_nm_grain_W_per_m_K": {"a": 1.6, "b": 0.91, "c": 1.2}, "frequency_below_which_heat_is_carried_in_100_nm_grains_cm-1": {"50%": 38, "90%": 92}, "percent_of_heat_by_the_lowest_three_branches_in_100_nm_grains": 62, "lattice_thermal_diffusivity_mm2_per_s": 1.4, "isochoric_heat_capacity_MJ_per_m3_K": 1.27, "heat_carriers": {"median_free_path_nm": 30, "median_speed_km_per_s": 1.7, "median_lifetime_ps": 16, "percent_of_heat_capacity_that_carries_half_the_heat": 1.2}, "frequency_below_which_heat_is_carried_cm-1": {"50%": 33, "90%": 81}, "percent_of_heat_by_frequency_cm-1": {"0 to 20": 23, "20 to 40": 41, "40 to 60": 22, "60 to 80": 4, "80 to 100": 5, "100 to 120": 3, "over 120": 3}, "percent_of_heat_by_branch": {"1": 29, "2": 18, "3": 25, "4": 5, "5": 5, "6": 1, "7 to 36": 17}, "modes_that_carry_the_most_heat": [{"branch": 3, "at": "q = (0, 1/5, 0)", "equivalent_wavevectors": 2, "frequency_cm-1": 14, "speed_km_per_s": 3.1, "lifetime_ps": 120, "percent_of_heat": 3.2}, {"branch": 1, "at": "q = (1/15, 1/5, 0)", "equivalent_wavevectors": 4, "frequency_cm-1": 11, "speed_km_per_s": 1.7, "lifetime_ps": 210, "percent_of_heat": 3.1}, {"branch": 3, "at": "q = (1/15, 0, 0)", "equivalent_wavevectors": 2, "frequency_cm-1": 17, "speed_km_per_s": 3.4, "lifetime_ps": 73, "percent_of_heat": 2.6}, {"branch": 3, "at": "q = (0, 0, 1/5)", "equivalent_wavevectors": 2, "frequency_cm-1": 21, "speed_km_per_s": 3.3, "lifetime_ps": 43, "percent_of_heat": 1.9}, {"branch": 3, "at": "q = (1/15, 1/5, 1/5)", "equivalent_wavevectors": 8, "frequency_cm-1": 30, "speed_km_per_s": 3.2, "lifetime_ps": 18, "percent_of_heat": 1.9}, {"branch": 3, "at": "q = (1/15, 0, 1/5)", "equivalent_wavevectors": 4, "frequency_cm-1": 26, "speed_km_per_s": 3.2, "lifetime_ps": 24, "percent_of_heat": 1.6}, {"branch": 3, "at": "q = (0, 1/5, 1/5)", "equivalent_wavevectors": 4, "frequency_cm-1": 25, "speed_km_per_s": 3.2, "lifetime_ps": 24, "percent_of_heat": 1.5}, {"branch": 1, "at": "q = (1/15, 1/5, 1/5)", "equivalent_wavevectors": 8, "frequency_cm-1": 16, "speed_km_per_s": 1.8, "lifetime_ps": 42, "percent_of_heat": 1.4}], "heat_capacity_weighted_anharmonic_linewidth_percent_of_frequency": 2.3, "cubic_forces_at_classical_thermal_displacements_percent_of_harmonic": 21, "four_phonon_percent_of_heat_carrying_phonons_scattering": 8, "tunnelling_percent_of_conductivity": 6}, "structure": {"cell": {"a": 4.563, "b": 14.907, "c": 11.25}, "sites": [["Ag", "4c", 0, 0.4738, 0.25], ["Ba", "4c", 0, 0.7347, 0.25], ["La", "4a", 0, 0, 0], ["Te", "8f", 0, 0.3538, 0.0596], ["Se", "4c", 0, 0.0745, 0.25]], "relaxed_in": "r²SCAN+rVV10", "starting_structure": "a calculated one from the Open Quantum Materials Database"}, "ground_state": {"method": "r²SCAN+rVV10", "program": "dft", "energy_above_hull_meV_per_atom": 0, "magnetic_order": "none"}, "notes_on_the_results": {"notes": ["The conductivity would be 9% higher without four-phonon scattering, and unchanged in the relaxation-time approximation.", "Our own correction for the longest sound waves, which phono3py's mesh samples poorly, gives 10% of the conductivity.", "The grains' walls are taken to scatter every phonon. The conductivity in grains includes 0.11 W/(m K) of tunnelling, which was calculated again with the walls' scattering added to the modes' widths. The values by axis within one grain include tunnelling.", "Tunnelling isn't calculated again for the mean values without four-phonon scattering and with one isotope of each element, but is held at 0.11 W/(m K).", "By the fitted force constants, the lowest optical mode at Γ is 46 cm⁻¹, with 47% of its kinetic energy on Te, 29% on La and 13% on Ba; and the lowest mode of the waves that double the cell, at q = (0, 0, 1/2), is 27 cm⁻¹, moving the atoms mostly along b, with 36% of its kinetic energy on Te, 20% on Ba, 19% on La, 14% on Ag and 10% on Se. Under 40 cm⁻¹ the fit can be off by tens of cm⁻¹, and can hide a weak instability. A mode can be low because its atoms are heavy, so these shares needn't show which atom is held most loosely.", "A separate calculation of its harmonic spectrum, by frozen waves, found no imaginary mode at its own wavevectors."]}, "run_times": {"this_property": ["Drawing of randomly displaced supercells: 2 s on 4 vCPUs (AMD EPYC).", "r²SCAN+rVV10 single point, 122 runs: from 8 s (36 atoms, 8 k-points) to 49 s (60 atoms, 12 k-points) on 16 vCPUs (AMD EPYC), summing to 47 min.", "r²SCAN DFPT permittivity and Born charges with their ground state (12 atoms, 48 k-points, further k-points of its own for the field's response): 55 s on 16 vCPUs (AMD EPYC).", "phono3py and FourPhonon, phonon Boltzmann transport with three-phonon scattering and randomly sampled four-phonon processes, after a fit of force constants to given forces (12 atoms, 750 three-phonon q-points): 3.6 min on 16 vCPUs (AMD EPYC).", "Together these used 14 vCPU-hours."]}}